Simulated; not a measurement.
{"formula": "KAg3Te2", "space_group": "C2/m", "property": "refractive index and optical absorption", "method": {"name": "r²SCAN+rVV10 by independent particles, moved to HSE06's gap, without excitons, local fields, phonons or spin–orbit coupling", "program": "dft", "known_error": "In our tests on 54 crystals with direct gaps over 1.2 eV, it missed the refractive index measured below the gap by 3% on average, while Abbe numbers were about a quarter too high, and absorption near the edge was often only half the measured."}, "notes": ["If p, d or f levels of Te form a band edge, spin–orbit coupling mixes them, which can brighten a weak or forbidden transition, though not one that parity forbids, and can shrink the spread between polarisations.", "The onsets share the error of HSE06's gap. In our tests on 80 compounds of Cu or Ag, HSE06 missed the measured gap by 0.35 eV on average, and was usually too narrow.", "The remaining notes are on the crystal's structure and ground state.", "r²SCAN+rVV10 puts Cu's and Ag's filled d levels too high, so such a compound's gap is typically 0.6 to 1.1 eV too narrow, and can close."], "caution": "Some of these results are doubtful; see the notes after them.", "values": {"refractive_index_at_long_wavelengths": 2.93, "electronic_permittivity": 8.59, "refractive_index_at_589_nm": 3.23, "refractive_index_at_589_nm_by_polarisation": {"along b": 3.01, "at 35° from a": 3.13, "at 11° from c": 3.55}, "birefringence_at_long_wavelengths": 0.273, "birefringence_at_589_nm": 0.544, "abbe_number": null, "onset_of_direct_absorption_at_1_per_μm_eV": 1.21, "onset_above_band_gap_eV": 0.32, "onset_of_direct_absorption_at_10_per_μm_eV": 1.87, "direct_absorption_at_589_nm_per_μm": 15, "efficiency_of_an_ideal_solar_cell_0.5_μm_thick_by_direct_absorption_percent": 22.7}, "structure": {"cell": {"a": 17.296, "b": 4.528, "c": 9.074, "beta": 113.85}, "sites": [["K", "4i", 0.1337, 0, 0.0481], ["Ag", "4i", 0.0618, 0, 0.414], ["Ag", "4i", 0.3078, 0, 0.5405], ["Ag", "4i", 0.4129, 0, 0.3707], ["Te", "4i", 0.206, 0, 0.7134], ["Te", "4i", 0.4806, 0, 0.7848]], "relaxed_in": "r²SCAN+rVV10", "starting_structure": "a calculated one from the Materials Project"}, "ground_state": {"method": "r²SCAN+rVV10", "program": "dft", "energy_above_hull_meV_per_atom": 0, "magnetic_order": "none"}, "notes_on_the_results": {"notes": ["Every transition is moved up by 0.37 eV, which makes the least direct gap 1.00 eV, as in HSE06. The band gap in HSE06 is 0.89 eV, and without phonons nothing is absorbed between the two.", "The transition across r²SCAN+rVV10's least direct gap, at Γ, is weak: its Kane energy 2|p|²/m is 0.81 eV, as a mean over polarisations. The first transition at that point whose mean Kane energy is 1 eV or more lies 0.42 eV higher.", "Some polarisation reaches 1 per μm at 1.04 eV, and at 1.33 eV all of them do, a spread of 0.29 eV. The first polarisation lies along b and the last at 56° from a, 90° apart.", "Up to 8 eV, the mean ε₂, smoothed, has a peak of 11 at 4.8 eV.", "Light of 589 nm lies above the direct gap, so the index there is the real part of a complex one, which we haven't tested and which can change fast with the wavelength. The mean index doesn't rise from 656 nm to 486, where it is 3.33 and 3.06, so it has no Abbe number.", "Sunlight (AM1.5G) offers 52.1 mA/cm² above the band gap of 0.89 eV, of which a film 500 nm thick on a mirror, with no reflection at its front, absorbs 41.0 by direct transitions. With only the radiative loss of a perfect absorber with that gap, a film's efficiency would be 22.7%.", "Spin–orbit coupling, which is left out, narrows the least direct gap by 0.15 eV, and may move the onsets by as much.", "The remaining notes are on the crystal's structure and ground state.", "Learned potentials relaxed some other structures of this formula and put them higher, and DFT didn't calculate them, so one may still be lower."]}, "run_times": {"this_property": ["HSE06 single point with band energies (12 atoms, 48 k-points, bands at 3 k-points): 40 s on 16 vCPUs (AMD EPYC).", "HSE06 single point (12 atoms, 48 k-points): 7.4 min on 16 vCPUs (AMD EPYC).", "r²SCAN+rVV10 single point with independent-particle optics, 2 runs (12 atoms, 108 k-points): 66 s (1 k-point for the optics, 19 empty bands) and 19 min (59 empty bands) on 4 vCPUs.", "Together these used 3.5 vCPU-hours."]}}